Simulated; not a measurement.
{"step": "Cu(hfac)(cod)* → Cu(hfac)* + cod*", "covered_by": "C2H5*, 7 in the cell, or 3.8 a nm²", "abbreviations": {"cod": "1,5-cyclooctadiene, C8H12", "hfac": "hexafluoroacetylacetonate, C5HO2F6"}, "face": "θ-CuAl₂(001)", "about": "Part of a network of reactions for the thermal atomic layer deposition of CuAl2 on itself. The slab was cut from the crystal at rev-vdW-DF2's lattice (a = 6.044, c = 4.870 Å), and is 7.1 Å thick, with its lowest 55% of atoms held and Al outermost. In rev-vdW-DF2 it had the lowest surface energy of 29 endings of 9 low-index faces that aren't polar, each in its smallest cell, at chemical potentials midway between those of the film's equilibria with its two neighbouring solids. In rev-vdW-DF2's tests of this slab with Cl, CO and an adatom, a finer k-mesh than the energies' moved an energy of adsorption by up to 0.07 eV (5.8%), a wider cell (where the site was the same) by 0.02 eV (1.8%), and more held layers by 0.10 eV (8.0%), where the percentages are of those energies' mean size. The film is taken to be this form of the crystal, though it may grow in another, or be amorphous.", "method": "Plane-wave PAW DFT in our DFT code. rev-vdW-DF2 made the structures and vibrations, from starts that learned potentials proposed, and r²SCAN+rVV10, optB88-vdW and RPBE are single points on those structures. optB88-vdW is close kin to rev-vdW-DF2, so their agreement shows little. RPBE has no dispersion, so it binds large fragments too weakly, to the slab and to each other. A star marks what is adsorbed. Energies are electronic, with no zero-point energy unless they say so. PET-MAD ran with D3 dispersion. The slab is Al80Cu30, with its lowest 60 atoms held, in a cell of 1.83 nm² by 27.5 Å, with a dipole correction. Its k-mesh is 2×2 shifted for structures and 3×3 for energies, which are extrapolated from a Gaussian smearing of 0.2 eV. Each energy had a search for lower electronic states. rev-vdW-DF2's also tested for a magnet, and the other methods have spin only where it found one. In a bond or a structure the slab's atoms are marked (s) and the layer's (l), and z is from the slab's highest atom under the layer alone. Atoms count as bonded within 1.22 times the sum of their covalent radii plus 0.1 Å, and hollows of different stacking aren't told apart. Wavenumbers are with the slab held still, so by the reduced mass the stretch of a bond to one of its atoms is too low, by up to about half where that atom is much the lighter. The layer is held still too, so the stretch of a heavy atom's bond to one of its light atoms can be several times too low. The layer's copies are spectators, and whatever the equation names is added to them. Every structure has that same count, which stay whole on the slab but are arranged anew, and its energy is taken against the layer alone, as its own search arranged it, which needn't be the lowest way. What is added can squeeze the spectators into the rest of a small cell, which can cost more than on a wide face at this coverage. Only a metal atom that is added, bare or in a complex, may bond to spectators, and not if one of its ligands is their like. Any other bond to one counts as another species, and so as another step. Whether such a layer would form, or last at a process's temperature, isn't tested here. Each reactant and product is at its lowest found, in a cell of its own with the whole layer. But Cu(hfac)(cod)* was sought by landing the free molecule, so a lower form may lie behind a barrier. A path may pass through such a form, and the values still count from the given one.", "the_layer_alone_in_rev-vdW-DF2": {"copies_by_their_bonds": {"C to 1 Al": 7}}, "search": "The learned potential PET-MAD began 32 scans, tried tops in 96 further arrangements of the spectators, and refined the lowest. DFT tried 2 of its lowest paths, and a lower one may exist. Moves between sites, of the spectators too, are taken to be faster than the step.", "known_errors": ["Against 15 barriers of small molecules on Ru, Rh, Ir and NiAl, derived from measurements (three are those of functionals that match molecular beams, one of them RPBE), the mean absolute error was 0.41 eV (46% of the mean size) in rev-vdW-DF2, 0.50 (55%) in r²SCAN+rVV10, 0.35 (39%) in optB88-vdW and 0.16 (18%) in RPBE. On average rev-vdW-DF2 put the 7 from the gas 0.56 eV (77%) too low, the 5 splittings on the surface 0.29 eV (31%) too low and the 3 recombinations 0.28 eV (22%) too high. In rev-vdW-DF2, 29 differences between them of over 0.2 eV (0.87 on average) were 58% off, and 86% had the right sign. So rev-vdW-DF2 missed our pass mark (0.2 eV and 25%, with differences under 50% off and 85% right in sign). RPBE met it. Trends between faces are barely tested. No measured case had a halogen, a precursor or a large ligand, or was on Mo or a silicide.", "In all 26 whole reactions that were checked against tabulated enthalpies (of metal halides, carbonyls and RuO₄), all four methods put the way from the gaseous precursor to the film too far uphill, by a mean 1.6 to 1.9 eV a molecule (47% to 57% of the mean size). Their spread doesn't show this error, and how it's shared among the steps is unknown.", "That check is of clean faces. Among spectators only two values were checked, water's binding among O on Ru and CO's barrier to burning among O on Rh (with 0.44 of a layer, against the measured 0.5), and the mean absolute error was 0.18 eV (20% of the mean size) in rev-vdW-DF2, 0.33 (37%) in r²SCAN+rVV10, 0.18 (21%) in optB88-vdW and 0.27 (30%) in RPBE. These are too few for a pass.", "A lower arrangement may exist. A fragment that is no step's reactant has seldom had such a start.", "Of 161 random states and tops on covered faces, a search twice as long from another seed found one lower by over 0.1 eV for 29 (18%), by 1.12 eV at most, and only a higher one for 25. It found one for 1 of the 2 that had none.", "In 14 random cases with no spin in the narrower cells, VASP's r²SCAN+rVV10 gave the saddles' heights over their two ends within 0.008 eV of this program's on average (1.0% of their mean size), and 0.04 eV at worst."], "outcome": "The top is a saddle that was converged on DFT's forces, with a negative curvature along its mode. DFT relaxations from its two sides gave the structures before and after it. Those could stop at 0.05 eV/Å, so either may be a shelf and no true minimum.", "top_above_the_reactants_eV": {"covered": {"rev-vdW-DF2": 0.51, "optB88-vdW": 0.38}}, "top_above_the_free_molecule_eV": {"covered": {"rev-vdW-DF2": -1.79, "r²SCAN+rVV10": -2.17, "optB88-vdW": -2.33, "RPBE": 1.68, "range": "4.01 eV, 201% of their mean size (0.54 eV without RPBE)", "signs": "differ, but only by RPBE's"}, "clean": {"r²SCAN+rVV10": -2.39, "optB88-vdW": -2.69, "RPBE": -0.22}}, "rise_of_the_top_from_the_clean_face_eV": {"r²SCAN+rVV10": 0.22, "optB88-vdW": 0.36, "RPBE": 1.9, "signs": "agree"}, "entrance": {"about": "A rough estimate of what it costs to get through the layer. PET-MAD pressed the molecule through the layer onto the slab and lifted it off in several ways, and DFT relaxed only the highest point of the lowest one or two, with the height of its centre held and springs that keep its bonds from stretching far, which can raise it. A point whose layer then moved by over 0.8 Å is passed over, so the easiest way in may be lower. It lay 2.7 Å from the slab. That is no saddle, it includes any rearranging of the layer, and the factor has no entropy. In rev-vdW-DF2 it takes 0.6 eV/Å to hold it there, so it's on a steep slope, and the top lies elsewhere. The layer moved by up to 0.4 Å in that relaxation, so a point further in may lie higher.", "above_the_free_molecule_eV": {"r²SCAN+rVV10": 0.05, "optB88-vdW": 0.07, "RPBE": 2.85, "signs": "agree"}, "°C": [200, 300, 400], "log10_Boltzmann_factor": {"rev-vdW-DF2": [-4.4, -3.6, -3.1], "r²SCAN+rVV10": [-0.6, -0.5, -0.4], "optB88-vdW": [-0.8, -0.6, -0.5], "RPBE": [-30.4, -25.1, -21.4], "range": [29.8, 24.6, 21.0], "range_without_RPBE": [3.8, 3.1, 2.7]}}, "rates": {"about": "By transition-state theory, at kT/h over the highest in free energy of the top and the two sides, with no tunnelling, diffusion or count of equivalent paths. Where two fragments meet, a constant is per site, and is to be multiplied by both coverages. The adsorbate's atoms vibrate harmonically on a rigid slab, with imaginary modes and those under 50 cm⁻¹ raised to that, which understates the entropy of what is loosely bound. They leave out the layer's own vibrations and the entropy of its arrangements. The products apart have no energy here, so no rise to them is counted.", "°C": [200, 300, 400], "forward": {"rev-vdW-DF2_zero_point_change_to_the_top_eV": -0.03, "rev-vdW-DF2_prefactor_over_the_top_at_300_°C_per_s": "4.7e+13", "log10_rate_constant_per_s": {"rev-vdW-DF2": [8.5, 9.4, 10.1], "r²SCAN+rVV10": [4.9, 6.5, 7.6], "optB88-vdW": [9.9, 10.6, 11.1], "RPBE": [9.6, 10.4, 10.9], "range": [5.0, 4.1, 3.5], "range_without_RPBE": [5.0, 4.1, 3.5]}}, "from_the_gas": {"about": "Of an ideal gas that is trapped at every collision, and then either leaves or takes this step, on 15 sites a nm². It assumes a free way to where the path begins, which may be a ready hole in the layer, so the real chance may be orders of magnitude lower, as by the entrance's factor.", "collisions_per_site_and_s_at_10_Pa": [4100.0, 3800.0, 3500.0], "log10_chance_per_collision_if_the_way_in_is_free": {"rev-vdW-DF2": [0.0, 0.0, 0.0], "r²SCAN+rVV10": [0.0, 0.0, 0.0], "optB88-vdW": [0.0, 0.0, 0.0], "RPBE": [-24.8, -21.5, -19.2], "range": [24.8, 21.5, 19.2], "range_without_RPBE": [0.0, 0.0, 0.0]}}}, "in_rev-vdW-DF2": {"apart": {"Cu(hfac)(cod)*": "Cu to 2 Al; O to 1 Al (×2); C to 1 Al"}, "along_the_path": {"before": {"eV_against_the_top_on_the_structures_mesh": -0.26, "parting_Cu1–C2_Å": 2.12, "bonded": "Cu to 1 Al; O to 1 Al (×2); C to 1 Al"}, "top": {"eV_against_the_top_on_the_structures_mesh": 0.0, "parting_Cu1–C2_Å": 2.73, "bonded": "Cu to 3 Al; O to 1 Al (×2); C to 1 Al"}, "after": {"eV_against_the_top_on_the_structures_mesh": -0.56, "parting_Cu1–C2_Å": 5.01, "bonded": "Cu to 6 Al and 1 Cu; O to 1 Al (×2); C to 1 Al"}}, "at_the_top": {"bonds_to_the_slab_Å": {"Cu1–Al(s)": [2.35, 2.65, 2.65], "O22–Al(s)": [1.8], "C23–Al(s)": [2.15], "O27–Al(s)": [1.79]}, "own_bonds_Å": {"C2–C4": 1.35, "C4–C6": 1.5, "C6–C9": 1.54, "C9–C12": 1.51, "C12–C14": 1.34, "C14–C16": 1.5, "C2–C19": 1.5, "C16–C19": 1.55, "Cu1–O22": 2.17, "O22–C23": 1.45, "C23–C24": 1.48, "C24–C26": 1.34, "C26–O27": 1.34, "C26–C28": 1.51, "C28–F29": 1.37, "C28–F30": 1.36, "C28–F31": 1.35, "C23–C32": 1.53, "C32–F33": 1.37, "C32–F34": 1.36, "C32–F35": 1.36}, "bader_charge_e": -2.49, "bader_charges_e": {"Cu1": -0.1, "C2": -0.06, "C4": -0.07, "C6": 0.04, "C9": 0.06, "C12": -0.04, "C14": -0.04, "C16": 0.05, "C19": 0.05, "O22": -1.29, "C23": -0.01, "C24": -0.03, "C26": 0.59, "O27": -1.34, "C28": 1.7, "F29": -0.64, "F30": -0.63, "F31": -0.63, "C32": 1.68, "F33": -0.62, "F34": -0.64, "F35": -0.67}, "work_function_eV": {"the_layer_alone": 4.27, "with_it": 4.32}, "wavenumbers_cm-1": "39i 38 45 52 55 60 63 66 67 70 75 82 91 106 110 143 147 159 167 197 225 234 255 266 274 286 293 334 335 359 367 420 464 467 474 484 499 516 555 600 618 640 656 660 683 704 726 728 777 804 812 829 844 845 872 900 930 950 964 983 989 1000 1012 1023 1040 1070 1078 1083 1105 1135 1136 1164 1171 1182 1213 1250 1256 1260 1296 1303 1329 1339 1341 1386 1391 1408 1419 1437 1477 1616 1654 1662 2907 2913 2934 2951 2979 2981 2996 3014 3026 3047 3053 3073 3107", "to_the_nearest_spectators_Å": ["H3–H(l) 1.93", "F29–H(l) 2.39", "F29–H(l) 2.39"]}}, "notes": ["Cu(hfac)(cod)* is bound differently on the clean face (Cu to 1 Al; O to 1 Al; C to 1 Al; O to 2 Al), so the two faces' values are of unlike states.", "Past the top further bonds part, to give Cu* + cod* + hfac*, so the path doesn't end at the equation's products.", "In RPBE the reactant lies above the free molecule at this structure, so barriers and rates from that state mean little there."], "doubts": ["Some of these results are doubtful; see the notes after them."], "notes_on_the_results": {"doubts": ["In rev-vdW-DF2 1 of 6 starts of Cu(hfac)(cod)* didn't stay as they were. The lowest of those became Cu(cod)* + hfac*, 0.21 eV below the given state, which may be short-lived.", "On PET-MAD 14 of 112 starts of Cu(hfac)(cod)* broke up, so it may split where it reaches the slab, as most of those starts put it in a ready hole in the layer. Its state is only the lowest that stayed whole.", "In rev-vdW-DF2 4 of 5 starts of Cu(hfac)(cod)* on the clean face didn't stay as they were. The lowest of those became Cu(cod)* + hfac*, 0.62 eV below the given state, which may be short-lived.", "On PET-MAD 19 of 112 starts of Cu(hfac)(cod)* on the clean face broke up, so it may split as it lands. Its state is only the lowest that stayed whole.", "The top, with the layer, moves an atom of the slab by about 0.83 Å, so it doesn't simply lie on the face as that was cut."]}, "run_times": ["a search for a fragment's layers with the learned potential PET-MAD (250 atoms): 13,438 s on 16 vCPUs (AMD EPYC).", "anneals by molecular dynamics, and relaxations with a learned potential, and not DFT (159 atoms): 118 s on one shared H100.", "relaxations with a learned potential, and not DFT (159 atoms): 2 s on one shared H100.", "rev-vdW-DF2 relaxation of a slab in our DFT code, 5 runs (159 atoms): 131 to 1,010 s each on 16 vCPUs (AMD EPYC, Intel Xeon).", "rev-vdW-DF2 single point on a slab in our DFT code, with a search for lower electronic states, 4 runs (159 to 194 atoms): 116 to 720 s each on 16 vCPUs (AMD EPYC, Intel Xeon).", "a search for a fragment's poses with the learned potential PET-MAD (145 atoms): 3,083 s on 16 vCPUs (AMD EPYC).", "a search for a step's saddles with the learned potential PET-MAD, 2 runs (145 to 194 atoms): 2,809 to 5,242 s each on 16 vCPUs (AMD EPYC).", "a search for a fragment's poses among spectators with the learned potential PET-MAD (194 atoms): 5,325 s on 16 vCPUs (Intel Xeon).", "rev-vdW-DF2 search for a saddle and its ends in our DFT code, with the learned potential PET-MAD choosing the steps (194 atoms): 2,450 s on 16 vCPUs (AMD EPYC).", "r²SCAN+rVV10 single point on a slab in our DFT code, with a search for lower electronic states, 2 runs (159 to 194 atoms): 239 to 269 s each on 16 vCPUs (AMD EPYC).", "optB88-vdW single point on a slab in our DFT code, with a search for lower electronic states, 2 runs (159 to 194 atoms): 95 to 183 s each on 16 vCPUs (AMD EPYC, Intel Xeon).", "RPBE single point on a slab in our DFT code, with a search for lower electronic states, 2 runs (159 to 194 atoms): 73 to 107 s each on 16 vCPUs (AMD EPYC).", "rev-vdW-DF2 force constants of an adsorbate by finite differences in our DFT code, 6 runs (194 atoms): 1,013 to 3,168 s each on 16 vCPUs (AMD EPYC, Intel Xeon)."]}